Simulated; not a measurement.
{"formula": "Sc6Ga2O", "space_group": "Fm-3m", "property": "surface energy and work function", "of": {"face": "(1 1 1)", "terminations": ["O, with Sc3Ga at 1.27 Å beneath it as cut", "Sc3Ga, with Sc3Ga at 2.51 Å beneath it as cut"]}, "method": {"name": "r²SCAN on a slab", "program": "dft", "known_error": "In our r²SCAN tests on four faces of Fe and Ni, work functions were 0.25 to 1.0 eV too low, and Fe's mean surface energy matched measurement; other magnets' are untested."}, "notes": ["The slab was started in the crystal's magnetic order, and no other was tried at the face.", "The surface stress is rough: in our test on one face of a metal, it went from 0.8 to 1.9 N/m with the mesh and the thickness.", "The cut breaks 18.1 Sc–Ga (3.09 Å), 18.1 Sc–Sc (3.12 Å) and 9.0 Sc–O (2.20 Å) bonds per nm², for the two new faces together.", "The slab's two sides differ, so its energy and stress are their means, and any pair of numbers is in the order of the terminations.", "The slab is bare and stoichiometric. A learned potential (PET-OMat) chose its cut and starting positions, from which r²SCAN relaxed it, with its middle held. A reconstruction may have been missed, and no other thickness was tried.", "The remaining notes are on the crystal's structure and ground state.", "r²SCAN can give a metal moments that are too large, or that the real one lacks, and can choose the wrong order."], "caution": "Some of these results are doubtful; see the notes after them.", "structure": {"cell": {"a": 8.753}, "sites": [["Sc", "24e", 0.2517, 0, 0], ["Ga", "8c", 0.25, 0.25, 0.25], ["O", "4a", 0, 0, 0]], "relaxed_in": "r²SCAN", "starting_structure": "a calculated one from the Alexandria database", "slab": {"atoms": 27, "thickness_A": 15.2, "surface_cell": {"a": 6.19, "b": 6.19, "gamma": 120.0}}}, "values": {"mean_surface_energy_J_per_m2": 1.24, "work_function_eV": [3.83, 3.57], "mean_tensile_surface_stress_averaged_over_directions_N_per_m": 0.4, "outer_atoms_move_out_from_slab_middle_A": [{"O": -0.3}, {"Ga": -0.15, "Sc": 0.0}]}, "ground_state": {"method": "r²SCAN", "program": "dft", "energy_above_hull_meV_per_atom": 47, "magnetic_order": "ferromagnetic"}, "notes_on_the_results": {"notes": ["The final run, on a finer mesh than the relaxation's, leaves forces of up to 0.13 eV/Å, so the moves are rough.", "Another cut of this face gives 1.2 J/m²."]}, "run_times": {"this_property": ["The learned potential PET-OMat, first guess at the structure, which DFT may not use (9 atoms): 11 s on 4 vCPUs (Intel Xeon).", "The learned potential PET-OMat, screening and relaxations of candidate slabs, 3 runs (at most 96 atoms): from 29 s (1 face) to 78 s (7 faces) on 16 vCPUs (AMD EPYC), summing to 2.3 min.", "r²SCAN relaxation in a fixed cell, 4 runs (spin-polarised, cell with vacuum): from 2.1 min (27 atoms, 36 k-points, 5 steps) to 4.4 min (54 atoms, 24 k-points, 6 steps) on 16 vCPUs (Intel Xeon), summing to 11 min.", "r²SCAN single point, 4 runs (spin-polarised, cell with vacuum): from 40 s to 4.9 min (both of those: 27 atoms, 81 k-points) on 16 vCPUs, summing to 13 min.", "r²SCAN single point (9 atoms, 1,323 k-points, spin-polarised): 5.5 min on 4 vCPUs (Intel Xeon Platinum 8488C).", "r²SCAN single point, 2 runs (9 atoms, spin-polarised): 69 s (1,053 k-points) and 83 s (1,215 k-points) on 4 vCPUs.", "r²SCAN single point (18 atoms, 702 k-points, spin-polarised): 89 s on 16 vCPUs (AMD EPYC).", "Together these used 8.1 vCPU-hours.", "These runs were for 4 cuts of its faces together."]}}